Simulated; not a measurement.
{"formula": "SrPt2ZnAl", "space_group": "I-4m2", "property": "vacancy", "of": {"defect": "Zn vacancy", "charge": 0}, "method": {"name": "r²SCAN supercell, relaxed in a fixed cell", "program": "dft", "known_error": "In 25 pure metals the vacancy's energy was 0.3 eV from the measured one on average and up to 1.1 eV off; no alloy or metallic compound was checked, and of magnetic compounds only two oxides, whose O vacancies were 0.3 and 0.9 eV too high."}, "notes": ["It is in a supercell of 50 atoms that repeats every 9.4 Å.", "In the compound the chemical potential of Zn is at most its element's, and wherever it is lower, the vacancy costs less by as much.", "The values leave out spin–orbit coupling."], "structure": {"cell": {"a": 4.193, "c": 11.228}, "sites": [["Sr", "2a", 0, 0, 0], ["Pt", "4e", 0, 0, 0.3781], ["Zn", "2c", 0, 0.5, 0.25], ["Al", "2d", 0, 0.5, 0.75]], "relaxed_in": "r²SCAN", "starting_structure": "a calculated one from the Alexandria database"}, "values": {"formation_energy_with_its_atom_put_in_its_element_eV": 1.61, "the_same_with_no_atom_moved_eV": 1.67, "element_as": "hcp Zn (space group P6_3/mmc)", "change_of_net_moment_muB": 0.0}, "ground_state": {"method": "r²SCAN", "program": "dft", "energy_above_hull_meV_per_atom": 22, "magnetic_order": "none"}, "notes_on_the_results": {"notes": ["Relaxing moves the nearest atoms: 4 Pt by under 0.01 Å; 4 Al by 0.02 Å inwards on average.", "A learned potential (PET-OMat) gave DFT its first guess. It also pushed the atoms around this vacancy to look for other minima, and the lowest that it reached in that way led DFT to a higher form. Also relaxed: the same site from a pushed guess, 0.24 eV higher (its largest move is Pt's 1.39 Å and its shortest new contact is Pt–Pt at 2.89 Å). That comparison is only on the relaxation's coarser k-points."]}, "run_times": {"this_property": ["The learned potential PET-OMat, relaxations of a supercell with a vacancy (49 atoms, 1 defect position): 38 s on 16 vCPUs (AMD EPYC).", "r²SCAN relaxation in a fixed cell, 3 runs (18 k-points): from 28 s (50 atoms, 4 steps) to 39 s (49 atoms, 5 steps) on 16 vCPUs (AMD EPYC), summing to 1.8 min.", "r²SCAN single point, 7 runs: from 24 s (5 atoms, 1,750 k-points) to 3.4 min (49 atoms, 175 k-points) on 16 vCPUs, summing to 8.6 min.", "r²SCAN single point (5 atoms, 180 k-points): 27 s on 4 vCPUs (Intel Xeon).", "Together these used 3.0 vCPU-hours.", "Its runs, timed or not, include those on the perfect crystal, but not any shared ones behind its element's energy."]}}